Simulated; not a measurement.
{"material": "amorphous Si₄₃B₃₁Al₂₀Y₆ oxynitride with 45% N", "family": "silicate glasses and oxynitrides", "design": {"base": "Si", "second": "Al", "second_percent": 20, "third": "Y", "third_percent": 6, "fourth": "B", "fourth_percent": 31, "nitrogen": 45}, "nominal_atomic_percent": {"Al": 8.33, "B": 12.92, "N": 26.25, "O": 32.08, "Si": 17.92, "Y": 2.5}, "method": "One cell of this glass, which learned potentials quenched from the melt and DFT then relaxed. One cell's values scatter about the glass's. Springs kept the hot anions from pairing. So fast a quench leaves more disorder than a real glass has, and the composition may really crystallise or unmix. VASP then calculated the cells in r²SCAN+rVV10 at one k-point, without spin. A cell counts as relaxed if no force is over 0.15 eV/Å. A learned potential proposes how the ions follow a strain or a field, and directions in which it slides are pinned. That can leave one cell's modulus a fifth too high. The moduli are Voigt's averages, an upper bound. Neighbours are counted within 1.32 times the cation's usual distance to its three nearest anions, and their means are over the cations. The mean bond length averages each kind of bond's median. The formation energy is from the elements' crystals and molecules, whose runs had their own cutoff and k-meshes, with no correction. The electrons' responses are plain r²SCAN's. The spectrum is of independent electrons on a finer mesh, with the empty bands raised by HSE06's shift. Tauc's line is fitted where α is 30,000 to 200,000 per cm, and no gap is given where it ends well below the cells' lowest transitions. The index is at 633 nm, from ε∞ in a finite field, with that spectrum's dispersion.", "check_against_measurements": {"summary": "Against measurements on dense films and bulk glasses of oxides and oxynitrides, this method's mean error, and its root-mean-square error in a change, were: density 1% low and 5% (45 cases); Young's modulus 18% low and 21% (29 cases); index 1% high and 3% (34 cases); dielectric constant κ 3% low and 37% (76 cases); Tauc gap 13% low and 23% (31 cases, and 1 with no value). Over amorphous materials of all sorts, they were 1% high and 2% for 50 bond lengths, and 1% high and 13% for 53 coordination numbers. No formation energy or thermal conductivity was compared.", "properties": {"density": {"bar": "met", "least_change_taken_as_resolved": "12%"}, "Young's modulus": {"bar": "missed, with an error in a change of 21% (23% among films), against a bar of 11% and 64% for predicting no change", "least_change_taken_as_resolved": "26%"}, "refractive index": {"bar": "missed, with an error in a change of 4.1% among films, against a bar of 3.5% and 19% for predicting no change", "least_change_taken_as_resolved": "7%"}, "dielectric constant κ": {"bar": "missed, with an error in a change of 37% (45% among films), against a bar of 15% and 90% for predicting no change", "least_change_taken_as_resolved": "45%"}, "Tauc gap": {"bar": "missed, with an error in a change of 23%, against a bar of 9% and 39% for predicting no change", "least_change_taken_as_resolved": "26%"}, "mean bond length": {"bar": "missed, with an error in a change of 2.7% among films, against a bar of 2% and 22% for predicting no change", "least_change_taken_as_resolved": "4%"}, "mean coordination number": {"bar": "missed, with an error in a change of 13% (15% among films), against a bar of 10% and 69% for predicting no change", "least_change_taken_as_resolved": "17%"}}}, "caution": "Some of these results are doubtful; see the notes after them.", "atoms_in_the_cell": {"Al": 9, "B": 13, "N": 27, "O": 33, "Si": 18, "Y": 3}, "density_g_per_cm3": 2.867, "youngs_modulus_gpa": 133.921, "mean_coordination": 3.93, "mean_bond_length_angstrom": 1.755, "formation_energy_ev_per_atom": -2.03, "static_dielectric_constant": 7.551, "refractive_index": 1.798, "tauc_gap_ev": 5.203, "bulk_modulus_gpa": 101.151, "shear_modulus_gpa": 52.34, "electronic_dielectric_constant": 3.158, "hse06_gap_between_levels_at_gamma_ev": 3.969, "failures": [], "structure_from_the_learned_potential": {"cubic_cell_side_angstrom": 10.62, "positions_angstrom": {"Al": [[5.821, 4.816, 8.076], [9.756, 0.925, 5.268], [6.353, 1.279, 1.346], [1.834, 2.035, 4.228], [8.244, 8.067, 6.822], [1.134, 6.901, 6.059], [10.601, 5.1, 0.502], [8.31, 4.792, 3.859], [4.986, 3.708, 0.262]], "B": [[0.049, 5.03, 8.204], [6.229, 7.266, 4.668], [9.347, 6.82, 5.069], [5.492, 10.441, 9.727], [10.351, 8.818, 4.341], [3.838, 6.115, 7.721], [4.707, 0.488, 3.694], [7.451, 0.77, 3.249], [9.962, 6.987, 2.714], [4.803, 5.888, 0.206], [7.979, 5.124, 6.524], [5.944, 1.851, 8.063], [1.937, 5.665, 8.823]], "N": [[8.252, 7.574, 8.71], [7.588, 4.982, 7.848], [4.762, 5.116, 1.44], [6.631, 2.92, 0.583], [5.249, 3.061, 7.692], [3.614, 1.48, 3.952], [0.876, 6.191, 7.839], [7.977, 0.517, 1.894], [10.403, 10.203, 4.175], [1.653, 5.712, 10.295], [8.366, 10.487, 9.607], [1.757, 8.24, 0.565], [0.606, 2.024, 5.547], [5.254, 5.136, 9.734], [9.863, 5.27, 9.396], [5.047, 0.488, 0.297], [5.194, 3.84, 3.755], [2.285, 0.367, 10.39], [2.394, 8.141, 5.677], [10.49, 10.288, 1.131], [5.419, 0.507, 8.454], [3.059, 4.975, 8.2], [0.617, 1.836, 2.739], [6.003, 1.095, 3.205], [5.493, 6.706, 3.739], [9.19, 6.339, 3.768], [9.946, 8.039, 5.544]], "O": [[4.526, 9.781, 3.712], [10.08, 6.569, 1.412], [0.647, 4.459, 2.208], [7.717, 5.493, 0.021], [3.64, 2.689, 9.734], [4.975, 5.946, 7.024], [2.634, 2.658, 7.091], [0.086, 8.069, 3.183], [7.366, 9.721, 7.268], [2.437, 6.314, 2.35], [3.277, 7.343, 8.082], [7.544, 4.428, 5.424], [8.35, 8.671, 0.577], [1.933, 10.139, 2.431], [1.268, 5.738, 4.664], [9.396, 0.532, 6.932], [4.826, 8.888, 6.799], [2.55, 3.722, 3.573], [9.242, 3.386, 3.66], [9.344, 3.676, 1.09], [8.117, 1.1, 4.431], [3.832, 2.505, 1.452], [0.468, 9.513, 9.002], [7.017, 7.803, 5.516], [4.093, 7.084, 0.244], [0.889, 1.394, 8.327], [7.328, 1.816, 7.789], [0.18, 3.801, 7.62], [5.621, 0.596, 5.868], [2.694, 9.995, 7.787], [7.252, 4.876, 2.448], [6.03, 9.138, 9.746], [8.873, 6.179, 6.25]], "Si": [[5.71, 10.183, 7.033], [2.555, 6.814, 0.666], [3.993, 2.897, 3.115], [0.378, 0.166, 2.694], [7.635, 8.86, 9.716], [10.238, 3.128, 2.462], [3.23, 8.634, 7.044], [1.002, 2.461, 7.104], [8.284, 5.831, 9.138], [1.756, 5.137, 3.273], [1.53, 9.835, 0.808], [3.609, 3.334, 8.166], [8.855, 10.291, 0.722], [8.244, 0.446, 8.008], [5.546, 5.234, 2.885], [1.578, 0.012, 8.791], [7.66, 4.155, 0.948], [3.608, 1.355, 0.17]], "Y": [[0.058, 7.636, 9.794], [6.263, 2.443, 5.182], [3.061, 8.362, 3.582]]}}, "structure_relaxed_by_dft": {"cubic_cell_side_angstrom": 10.61, "positions_angstrom": {"Al": [[5.812, 4.816, 8.067], [9.746, 0.923, 5.265], [6.339, 1.26, 1.349], [1.836, 2.027, 4.227], [8.245, 8.051, 6.819], [1.14, 6.896, 6.058], [10.591, 5.102, 0.501], [8.315, 4.778, 3.859], [4.99, 3.699, 0.266]], "B": [[0.027, 5.045, 8.184], [6.21, 7.251, 4.686], [9.348, 6.81, 5.078], [5.469, 10.423, 9.715], [10.343, 8.812, 4.342], [3.833, 6.12, 7.692], [4.706, 0.484, 3.725], [7.445, 0.762, 3.252], [9.948, 6.978, 2.717], [4.806, 5.877, 0.21], [7.98, 5.111, 6.53], [5.93, 1.85, 8.056], [1.936, 5.675, 8.807]], "N": [[8.223, 7.561, 8.7], [7.583, 4.954, 7.85], [4.771, 5.107, 1.448], [6.628, 2.897, 0.58], [5.238, 3.06, 7.67], [3.608, 1.476, 3.95], [0.866, 6.205, 7.828], [7.975, 0.514, 1.892], [10.399, 10.197, 4.172], [1.652, 5.706, 10.281], [8.348, 10.473, 9.594], [1.766, 8.236, 0.533], [0.593, 2.034, 5.531], [5.246, 5.124, 9.724], [9.847, 5.267, 9.388], [5.029, 0.478, 0.297], [5.2, 3.831, 3.768], [2.272, 0.386, 10.374], [2.379, 8.159, 5.672], [10.489, 10.279, 1.116], [5.419, 0.504, 8.445], [3.05, 4.984, 8.173], [0.637, 1.829, 2.716], [5.997, 1.087, 3.206], [5.475, 6.704, 3.741], [9.186, 6.331, 3.776], [9.935, 8.036, 5.547]], "O": [[4.522, 9.761, 3.753], [10.054, 6.558, 1.412], [0.656, 4.456, 2.199], [7.704, 5.478, 0.036], [3.636, 2.698, 9.716], [4.979, 5.949, 7.004], [2.624, 2.652, 7.076], [0.09, 8.065, 3.176], [7.363, 9.708, 7.252], [2.439, 6.299, 2.328], [3.266, 7.349, 8.071], [7.543, 4.427, 5.42], [8.353, 8.663, 0.571], [1.936, 10.12, 2.424], [1.284, 5.74, 4.659], [9.405, 0.521, 6.93], [4.818, 8.881, 6.807], [2.552, 3.717, 3.571], [9.26, 3.379, 3.667], [9.337, 3.663, 1.092], [8.115, 1.095, 4.44], [3.844, 2.514, 1.446], [0.454, 9.523, 8.988], [7.006, 7.773, 5.539], [4.103, 7.081, 0.253], [0.88, 1.431, 8.329], [7.315, 1.81, 7.754], [0.167, 3.819, 7.59], [5.602, 0.589, 5.841], [2.683, 10.019, 7.77], [7.254, 4.846, 2.456], [6.014, 9.119, 9.736], [8.882, 6.167, 6.272]], "Si": [[5.708, 10.174, 7.019], [2.558, 6.809, 0.655], [3.996, 2.892, 3.12], [0.378, 0.159, 2.686], [7.615, 8.845, 9.707], [10.243, 3.117, 2.456], [3.217, 8.648, 7.038], [0.986, 2.478, 7.082], [8.264, 5.814, 9.142], [1.764, 5.134, 3.265], [1.539, 9.825, 0.799], [3.598, 3.344, 8.14], [8.851, 10.286, 0.713], [8.241, 0.442, 7.993], [5.54, 5.227, 2.898], [1.564, 0.038, 8.779], [7.656, 4.133, 0.951], [3.6, 1.362, 0.165]], "Y": [[0.029, 7.647, 9.79], [6.277, 2.451, 5.212], [3.088, 8.333, 3.586]]}}, "notes_on_the_results": {"known_limit": "Over the 6 cells of amorphous Si₄₃B₃₁Al₂₀Y₆ oxynitride with 45% N, 11 of the 79 B atoms have only two neighbours. The learned potential's fast quench often leaves such atoms, so boron's coordination here, and the properties that depend on it, needn't be a real glass's."}, "run_times": ["melt and quench on the learned potential PET-MAD-S 1.6 (with VASP's single points, to correct its pressure), 6 runs (101 to 103 atoms): 7,199 to 8,306 s each on 4 vCPUs (AMD EPYC).", "r²SCAN+rVV10 relaxation in VASP, 6 runs (101 to 103 atoms): 221 to 922 s each on 16 vCPUs (AMD EPYC, Intel Xeon).", "r²SCAN response to a field in VASP, 4 runs (101 to 103 atoms): 880 to 1,828 s each on 16 vCPUs (AMD EPYC).", "r²SCAN+rVV10 force constants in VASP, 4 runs (101 to 103 atoms): 406 to 502 s each on 16 vCPUs (AMD EPYC, Intel Xeon).", "r²SCAN+rVV10 elastic constants in VASP, 6 runs (101 to 103 atoms): 460 to 838 s each on 16 vCPUs (AMD EPYC, Intel Xeon).", "HSE06 levels in VASP, 4 runs (101 to 103 atoms): 104 to 136 s each on 16 vCPUs (AMD EPYC, Intel Xeon).", "r²SCAN optical spectrum in VASP, 4 runs (101 to 103 atoms): 310 to 420 s each on 16 vCPUs (AMD EPYC, Intel Xeon)."]}